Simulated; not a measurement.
{"formula": "CrBe2", "space_group": "P6_3/mmc", "property": "band gap", "method": {"name": "HSE06, without phonons or spin–orbit coupling", "program": "dft", "known_error": "In our tests on 44 magnetic insulators of 3d metals, HSE06 missed the measured gap, mostly an edge of absorption, by 0.7 eV on average, and was usually too wide."}, "notes": ["HSE06's band edges were sought on its k-mesh, at points where the ground state's bands lie at or near their edges, and where its own levels pointed to a narrower gap. So a place that symmetry doesn't fix is usually taken from those bands, and is only rough.", "HSE06 can open a false gap in a magnetic chalcogenide, pnictide or intermetallic compound of V, Cr, Fe, Co or Ni that is really a metal, or make a real gap far too wide: in one of our tests three times the measured one.", "Coordinates of k are in the reciprocal axes of the conventional cell.", "The remaining notes are on the crystal's structure and ground state.", "A real form can lie above another if it is made at high pressure or temperature. DFT can also misrank two forms, as r²SCAN puts rutile above anatase, and hcp Co above bcc.", "r²SCAN puts the magnetic metals Cr, Fe and Co too low in energy beside many of their compounds, so one that has been made can seem unstable, most of all where that element is among its competing phases.", "r²SCAN can choose the wrong magnetic order, or give one to a crystal that really has none."], "caution": "The crystal's structure or ground state is in some doubt; see the notes after the results.", "structure": {"cell": {"a": 4.307, "c": 7.08}, "sites": [["Cr", "4f", "1/3", "2/3", 0.0646], ["Be", "2a", 0, 0, 0], ["Be", "6h", 0.8318, 0.6636, 0.25]], "relaxed_in": "r²SCAN", "starting_structure": "a calculated one from the Materials Project"}, "values": {"band_gap_eV": 1.06, "gap_type": "indirect", "valence_top_at": "K", "conduction_bottom_at": "H", "least_direct_gap_eV": 1.25, "least_direct_gap_at": "near k = (0.26, 0.26, 0)"}, "ground_state": {"method": "r²SCAN", "program": "dft", "energy_above_hull_meV_per_atom": 12, "band_gap_eV": 0.77, "magnetic_order": "antiferromagnetic"}, "notes_on_the_results": {"notes": ["The remaining notes are on the crystal's structure and ground state.", "The crystal lies 12 meV per atom above another structure of this formula, one from our own calculations in space group Fd-3m."]}, "run_times": {"this_property": ["HSE06 single point with band energies (12 atoms, 75 k-points, bands at 6 k-points, spin-polarised): 32 s on 16 vCPUs (AMD EPYC).", "HSE06 single point (12 atoms, 75 k-points, spin-polarised): 28 s on 16 vCPUs (AMD EPYC).", "Together these used 16 vCPU-minutes."]}}